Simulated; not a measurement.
{"property": "core-level binding energies and their shifts (XPS)", "surface": "bare hexagonal La₂O₃(0001)", "species": "SiMe3Cl (chlorotrimethylsilane), after a reaction on the surface. It is split into C3H9Si (bonded to the surface's O) and Cl (bonded to the surface's La). Within the adsorbate 1 Si–Cl bond opened. Within the slab 1 La–O bond formed.", "structure_from": "r²SCAN+rVV10 in our DFT code relaxed it, after a search with a learned potential. That search was for the whole adsorbate and met this product on the way, so other products may lie lower, and the barrier to it wasn't calculated. In that functional it lies at -2.32 eV from the clean slab and the free adsorbate.", "series": ["Core levels of the products of the adsorption of trimethylsilyl compounds, Me3SiX, on bare hexagonal La₂O₃(0001), changing the group X", "Core levels of the products of the adsorption of the methylchlorosilanes on bare hexagonal La₂O₃(0001), changing the number of Cl", "Core levels of the products of the adsorption of SiMe3Cl on bare oxides, changing the oxide", "Core levels of the products of the adsorption of SiMe3Cl on hexagonal La₂O₃(0001), changing how the surface is ended"], "slab": "The slab was cut from the bulk crystal, with 2 layers of five planes, of which the lowest is held. Its back is bare and relaxed. Here its cell has 54 O, 36 La, Si, 3 C, 9 H and Cl in all, on 1.20 nm², which makes 0.83 of the added species per nm².", "definition": "A binding energy is the energy that takes one electron out of that atom's core shell, with the other electrons relaxed and the nuclei held, as in the main line of an X-ray photoelectron spectrum (XPS). It counts from the clean face's vacuum level, with the substrate's own lines held where they are on the clean face, as spectra are aligned in practice. A measured spectrum counts from the sample's Fermi level, and so lies several eV lower, so it's the distances between the lines here, the substrate's included, that compare with one. A shift is this line less the other, so that a positive one is a higher binding energy. Its initial-state part is the change in the depth of the shell's Kohn–Sham level without a hole, and its final-state part is the rest, which is negative where the hole is better screened. Satellites, multiplets and vibrations are left out.", "method": "Plane-wave PAW DFT in VASP 6.6.1, in r²SCAN, HSE06 and PBEsol, all on that one structure, with a cutoff of 450 eV, real-space projectors, Gaussian smearing of 0.05 eV, the Γ point, and the Coulomb kernel cut off across the vacuum. The PAW files are O, La, Si_GW, C, H and Cl_GW. Each energy is the difference of two self-consistent total energies, with and without the hole (ΔSCF). The hole is spherical and has no spin, and the rest of the core is frozen. The runs have no spin. The electron leaves the slab. Our own classical correction turns the thin slab, with a hole in every cell, into a thick solid with one hole. It treats the hole as a charge in a layered dielectric (after Komsa and Pasquarello, Phys. Rev. Lett. 110, 095505, 2013), whose permittivity is the slab's own answer to a field in r²SCAN. With a hole the bands' fillings are held, with few or no empty bands, so VASP's warnings of too few bands and of their order are expected. The energy is minimised until a step gains under 3 meV, or for at most 16 steps (twice, if those still gain over 30), in PBEsol from the ground state's orbitals, and then in each other functional from the last one's. That aims at the state which grows out of the ground state, though where the hole pulls an empty level down, electrons can drift into it. Charges are Bader's, from critic2, and count the hole's own. They're only a rough guide to a shift, since a hole makes its atom's basin swell, and the border between two atoms of one element moves easily. So a species' gain of Bader electrons overstates what the hole draws from the slab, most of all where its atom is bonded to the surface. A bond here is a distance within about 0.4 Å of the sum of two covalent radii. For H that is 0.3 Å, so a line's fragment may be named without an H that bridges to the surface.", "scale": "The calculation gives only differences, so each functional is made to match one measured line of each element, which no shift depends on: Si 2p3/2 at 107.1 eV in SiH4 gas (our estimate from the 107.3 eV that Ozaki et al., 2016 give for Si 2p, which we take for the doublet's centre); Cl 2p3/2 at 207.39 eV in HCl gas (as given by Beach, 1985); C 1s at 290.84 eV in CH4 gas (as given by Wang and Chong, 2025); O 1s at 539.9 eV in H2O gas (as given by Ozaki et al., 2016).", "known_errors": "Our lab check was on OH, water and small molecules on oxides, half of them on TiO₂. r²SCAN missed 14 measured shifts between two lines of one element in one sample by 0.30 eV on average, or 11% of their mean size (HSE06 by 0.31 eV and PBEsol by 0.29 eV), and by 1.1 at most, and had the right sign in 14 of the 14 of 0.2 eV or more. It missed 4 distances between lines of unlike elements by 0.34 eV on average, or 0.16% (HSE06 by 0.26 eV and PBEsol by 0.53 eV), and by 0.5 at most. That met our own marks. It had no case like this one, with such a species on this sort of substrate, so these values' errors may be larger. On the molecules by which we chose the PAW files, r²SCAN's shifts differed on average from those of all-electron PySCF, whose whole core relaxes, by 0.18 eV for Si (7%; 6 molecules; 0.11 eV in the final-state part alone), 0.09 eV for Cl (3%; 7 molecules; 0.03 eV in the final-state part alone), 0.05 eV for C (1%; 10 molecules; 0.03 eV in the final-state part alone) and 0.03 eV for O (2%; 8 molecules; 0.05 eV in the final-state part alone). In tests on a few insulators and semiconductors, a line moved by 0.03 eV on average and 0.16 at most with the holes twice as far apart, at the same coverage (21 holes, in PBEsol); by 0.03 eV on average and 0.10 at most with a thicker slab (9 holes, in PBEsol); by 0.01 eV on average and 0.08 at most with a finer k-mesh (15 holes, in PBEsol); by 0.03 eV on average and 0.13 at most with a cutoff of 600 eV and exact projectors (9 holes, in r²SCAN). Between our thin slabs of one compound, the distance of the substrate's own lines from each other varies by up to about 0.4 eV (0.7 in SrTiO₃). No shift of a surface species from a free molecule was checked against measurements, and such a one also has the error of the face's vacuum level. The lines are for this coverage, and include the field of the species in the other cells. In three PBEsol tests outside metals, a quarter of the coverage moved a line by 0.14 to 0.37 eV, or 14 to 27% of the species' change to the vacuum level. A line also depends on its structure: bonds 0.02 Å shorter moved one molecule's Hf 4f by 0.22 eV.", "not_calculated": "La's line, which charge transfer splits in two.", "substrate": {"about": "Its own lines are of a hole on one atom near the clean slab's middle, which is only 5 Å under its outermost atoms, moved by their initial-state shifts to the mean of that element's atoms there.", "doubt": "The energy of the hole in O was slow to settle, so such a line, and the shifts from it, are less sure.", "binding_energy_eV": {"O 1s": {"r²SCAN": 533.14, "HSE06": 533.09, "PBEsol": 533.43}}, "electronic_permittivity_in_the_slab's_middle_in_r²SCAN": 4.4, "change_of_the_vacuum_level_from_the_clean_face's_in_r²SCAN_eV": 0.1}, "lines": [{"line": "Si 2p3/2", "atom": "Si1", "which_is": "Si in C3H9Si, bonded to 3 C, and to O of the surface", "atoms_like_it_with_itself": 1, "bond_lengths_ang": {"C": [1.87, 1.87, 1.87], "surface O": [1.65]}, "height_over_the_clean_face's_outermost_heavy_atom_ang": 2.0, "doubt": "Its energy was slow to settle, as La₂O₃'s is without a hole too, and so is a little less sure.", "binding_energy_eV": {"r²SCAN": 105.5, "HSE06": 105.56, "PBEsol": 105.42}, "shifts": [{"from": "free SiMe3Cl's Si bonded to 3 C and Cl", "eV": {"r²SCAN": -1.42, "HSE06": -1.39, "PBEsol": -1.47}, "initial-state_part_in_r²SCAN_eV": -0.42, "final-state_part_in_r²SCAN_eV": -1.0}], "in_r²SCAN": {"bader_charge_without_and_with_the_hole_e": [2.9, 2.23], "species'_gain_of_bader_electrons_with_the_hole": 0.26, "correction_for_the_hole's_images_already_included_eV": 3.21}}, {"line": "Cl 2p3/2", "atom": "Cl2", "which_is": "Cl, bonded to 3 La of the surface", "atoms_like_it_with_itself": 1, "bond_lengths_ang": {"surface La": [2.97, 2.99, 3.43]}, "height_over_the_clean_face's_outermost_heavy_atom_ang": 1.6, "doubt": "Its energy was slow to settle, as La₂O₃'s is without a hole too, and so is a little less sure.", "binding_energy_eV": {"r²SCAN": 202.37, "HSE06": 202.37, "PBEsol": 202.44}, "shifts": [{"from": "free SiMe3Cl's Cl bonded to Si", "eV": {"r²SCAN": -2.96, "HSE06": -2.93, "PBEsol": -2.89}, "initial-state_part_in_r²SCAN_eV": -1.41, "final-state_part_in_r²SCAN_eV": -1.55}], "in_r²SCAN": {"bader_charge_without_and_with_the_hole_e": [-0.79, 0.01], "species'_gain_of_bader_electrons_with_the_hole": 0.19, "correction_for_the_hole's_images_already_included_eV": 3.06}}, {"line": "C 1s", "atom": "C3", "which_is": "C in C3H9Si, bonded to 3 H and Si", "atoms_like_it_with_itself": 3, "bond_lengths_ang": {"H": [1.09, 1.1, 1.1], "Si": [1.87]}, "height_over_the_clean_face's_outermost_heavy_atom_ang": 2.7, "doubt": "Its energy was slow to settle, as La₂O₃'s is without a hole too, and so is a little less sure.", "binding_energy_eV": {"r²SCAN": 288.98, "HSE06": 289.04, "PBEsol": 288.97}, "shifts": [{"from": "free SiMe3Cl's C bonded to 3 H and Si", "eV": {"r²SCAN": -1.17, "HSE06": -1.12, "PBEsol": -1.23}, "initial-state_part_in_r²SCAN_eV": -0.06, "final-state_part_in_r²SCAN_eV": -1.11}], "in_r²SCAN": {"bader_charge_without_and_with_the_hole_e": [-0.8, -1.43], "species'_gain_of_bader_electrons_with_the_hole": 0.12, "range_of_the_like_atoms'_initial-state_shifts_from_this_one_eV": [-0.04, 0.01], "correction_for_the_hole's_images_already_included_eV": 3.28}}, {"line": "O 1s", "atom": "O4", "which_is": "surface O bonded to 3 La, and to Si of the species", "atoms_like_it_with_itself": 1, "bond_lengths_ang": {"La": [2.56, 2.59, 2.59], "species Si": [1.65]}, "height_over_the_clean_face's_outermost_heavy_atom_ang": 0.4, "doubt": "Its energy was slow to settle, as La₂O₃'s is without a hole too, and so is a little less sure.", "binding_energy_eV": {"r²SCAN": 535.23, "HSE06": 535.25, "PBEsol": 535.31}, "shifts": [{"from": "the substrate's own line", "eV": {"r²SCAN": 2.09, "HSE06": 2.16, "PBEsol": 1.88}, "initial-state_part_in_r²SCAN_eV": 1.24, "final-state_part_in_r²SCAN_eV": 0.85}], "in_r²SCAN": {"bader_charge_without_and_with_the_hole_e": [-1.57, -0.92], "correction_for_the_hole's_images_already_included_eV": 3.0}}, {"line": "O 1s", "atom": "O5", "which_is": "surface O bonded to 4 La", "atoms_like_it_with_itself": 1, "bond_lengths_ang": {"La": [2.27, 2.38, 2.38, 2.64]}, "height_over_the_clean_face's_outermost_heavy_atom_ang": -0.9, "doubt": "Its energy was slow to settle, as La₂O₃'s is without a hole too, and so is a little less sure.", "binding_energy_eV": {"r²SCAN": 533.05, "HSE06": 533.02, "PBEsol": 533.33}, "shifts": [{"from": "the substrate's own line", "eV": {"r²SCAN": -0.09, "HSE06": -0.07, "PBEsol": -0.1}, "initial-state_part_in_r²SCAN_eV": -0.22, "final-state_part_in_r²SCAN_eV": 0.13}], "in_r²SCAN": {"bader_charge_without_and_with_the_hole_e": [-1.35, -0.84], "correction_for_the_hole's_images_already_included_eV": 2.81}}], "agreement_of_the_functionals": {"shifts_whose_sign_they_agree_on": 4, "shifts_whose_sign_they_disagree_on": 0, "other_shifts_within_0.1_eV_of_zero_in_one_or_more": 1, "their_mean_span": "0.11 eV, or 7% of the shifts' mean size"}, "clean_face's_top_atoms'_binding_energies_in_r²SCAN_eV": ["O bonded to 3 La, 0.0 Å deep: 533.11", "O bonded to 6 La, 2.1 Å deep: 532.89"], "structure": {"about": "In Å, with z along the outward normal. The atoms with lines are numbered, and the rest of the species and the slab's nearest atoms follow.", "cell_ang": [[11.786, 0.0, 0.0], [-5.893, 10.207, 0.0], [0.0, 0.0, 25.0]], "atoms": ["Si1 0.00 0.00 0.00", "Cl2 1.85 -5.05 -0.41", "C3 -1.56 -0.83 0.60", "O4 -0.04 0.07 -1.65", "O5 1.88 -3.25 -2.92", "C 0.11 1.74 0.67", "H 0.17 1.75 1.76", "H 1.00 2.27 0.30", "H -0.77 2.33 0.39", "C 1.49 -1.02 0.49", "H 1.56 -1.12 1.58", "H 1.45 -2.04 0.10", "H 2.43 -0.56 0.16", "H -1.65 -1.87 0.24", "H -1.58 -0.88 1.69", "H -2.47 -0.29 0.30", "La 1.98 -0.99 -2.81", "La 3.86 -4.53 -2.55", "La -0.11 -4.50 -2.57", "La -0.04 2.43 -2.72", "La -2.13 -1.09 -2.66", "La 1.91 -3.32 -5.56", "O 3.84 0.09 -1.98", "O -2.04 -3.34 -1.96", "O 1.90 3.49 -2.03", "O 4.06 -1.96 -4.20", "O -4.02 0.13 -2.04", "O -0.35 -1.92 -4.13", "O 1.94 -5.87 -4.15", "O -1.92 3.42 -2.04", "O -0.19 -6.78 -2.16", "O 1.83 1.14 -4.05", "O -1.93 1.16 -4.11", "La 1.90 -7.77 -2.49"]}, "run_times": ["the ground state of a slab in VASP, in PBEsol and then r²SCAN and then HSE06, with its answer to a field (104 atoms): 4,886 s on 16 vCPUs (AMD EPYC).", "a core hole of a slab in VASP, in PBEsol and then r²SCAN and then HSE06, 5 runs (104 atoms): 1,651 to 3,015 s each on 16 vCPUs (AMD EPYC)."]}